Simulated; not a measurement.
{"formula": "Mg6AgZn2", "space_group": "P-3m1", "property": "relaxed structure and formation energy", "method": {"name": "r²SCAN", "program": "dft", "known_error": "On alloys and other crystals with few anions or none in our tests, it missed measured formation enthalpies by 0.05 eV per atom and volumes by 1.5% on average. Its competing phases and elements may have used any of our builds. Put on one zero, their energies agreed within 0.13 meV per atom in nine of ten, but about one magnetic run in fifty ended in another state."}, "notes": ["A learned potential took the relaxation's first steps, and DFT finished it. No distortion of lower symmetry was looked for, except any that an order of spins or orbitals brings, so the crystal may be unstable against one.", "The hull is built from a list of measured and predicted phases of these elements, in the same method. Most of those were relaxed by a learned potential and then loosely by DFT, which in a few left the potential's cell as it was.", "In our tests the cohesive energies of 22 transition metals missed by 0.4 eV per atom on average, and a compound carries its elements' errors in proportion.", "The states at the Fermi level are averaged over about 0.1 eV.", "A label such as Mg1 counts that element's sites, in the structure's order.", "The formation energy is relative to hcp Mg, fcc Ag and hcp Zn.", "Our list of phases has no other structure of this formula, so none was compared."], "structure": {"cell": {"a": 4.764, "c": 8.724}, "sites": [["Mg", "2c", 0, 0, 0.3143], ["Mg", "2d", "1/3", "2/3", 0.0986], ["Mg", "2d", "1/3", "2/3", 0.4485], ["Ag", "1a", 0, 0, 0], ["Zn", "2d", "1/3", "2/3", 0.7689]], "relaxed_in": "r²SCAN", "before_relaxation": {"source": "a calculated one from the Alexandria database", "space_group": "P-3m1", "cell": {"a": 4.814, "c": 8.802}, "sites": [["Mg", "2c", 0, 0, 0.3177], ["Mg", "2d", "1/3", "2/3", 0.0993], ["Mg", "2d", "1/3", "2/3", 0.4498], ["Ag", "1a", 0, 0, 0], ["Zn", "2d", "1/3", "2/3", 0.7697]]}}, "values": {"formation_energy_eV_per_atom": -0.05, "energy_above_hull_meV_per_atom": 66, "cohesive_energy_eV_per_atom": 1.84, "band_gap_eV": 0.0, "states_at_fermi_level_per_eV_per_atom": 0.28, "unenhanced_sommerfeld_coefficient_mJ_per_K2_per_mol_of_atoms": 0.67, "density_g_per_cm3": 3.72, "volume_Å3_per_atom": 19.05, "magnetic_order": "none", "dimensions_of_bonding": 3, "is_polar": false, "nearest_neighbours_Å": {"Mg–Ag": 2.74, "Mg–Zn": 2.79}, "neighbours": {"Mg1": "1 Ag at 2.74 Å, 3 Zn at 2.84 Å and 7 Mg (3 at 2.99, 1 at 3.24 and 3 at 3.33 Å)", "Mg2": "4 Zn (1 at 2.88 and 3 at 2.98 Å), 3 Ag at 2.88 Å and 7 Mg (1 at 3.05, 3 at 3.24 and 3 at 3.33 Å)", "Mg3": "4 Zn (1 at 2.79 and 3 at 3.34 Å) and 7 Mg (3 at 2.89, 3 at 2.99 and 1 at 3.05 Å)", "Ag": "8 Mg (2 at 2.74 and 6 at 2.88 Å) [cube]", "Zn": "11 Mg at 2.79 to 3.34 Å"}, "shortest_distances_of_other_pairs_Å": {"Ag–Zn": 3.41}, "lowest_mixture_of_other_formulas": [{"formula": "Mg26Ag7", "space_group": "Fm-3", "share_of_atoms": 0.524, "formation_energy_eV_per_atom": -0.117, "structure_is_from": "the Materials Project"}, {"formula": "MgZn2", "space_group": "P6_3/mmc", "share_of_atoms": 0.333, "formation_energy_eV_per_atom": -0.165, "structure_is_from": "the Materials Project"}, {"formula": "Mg", "share_of_atoms": 0.143}], "energy_above_that_mixture_meV_per_atom": 66}, "notes_on_the_results": {"notes": ["No lower state came from starting with parallel spins."]}, "run_times": {"relaxation_and_ground_state": ["The learned potential PET-MAD, first guess at the structure, which DFT may not use (9 atoms): 19 s on 4 vCPUs (AMD EPYC).", "r²SCAN single point, 5 runs (9 atoms): from 6 s (243 k-points, light settings) to 14 s (576 k-points) on 4 vCPUs (AMD EPYC), summing to 46 s.", "r²SCAN relaxation, 2 runs (9 atoms, 4 steps): 6 s (243 k-points) and 9 s (576 k-points) on 16 vCPUs (AMD EPYC).", "r²SCAN single point with band energies (9 atoms, 320 k-points, bands at 161 k-points): 8 s on 16 vCPUs (AMD EPYC).", "Together these used 10 vCPU-minutes."]}}